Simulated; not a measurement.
{"formula": "Cs2PuO4", "space_group": "I4/mmm", "property": "refractive index and optical absorption", "method": {"name": "r²SCAN by independent particles, moved to HSE06's gap, without excitons, local fields, phonons or spin–orbit coupling", "program": "dft", "known_error": "In our test on PbTe, whose gap spin–orbit coupling nearly closes, this method falsely made it a solar cell of 28% efficiency."}, "notes": ["Spin–orbit coupling, which is left out, splits a partly filled f shell, and may change the gap and this spectrum markedly.", "The onsets share the error of HSE06's gap. We have no test on such magnets, and in our tests on four magnetic dioxides of actinides HSE06 missed the measured gap by 0.3 eV on average.", "The remaining notes are on the crystal's structure and ground state.", "A partly filled 5f shell has several states in r²SCAN, and a calculation can end in one that is up to 0.1 eV per atom above the lowest, with another gap and another ranking of the magnetic orders.", "r²SCAN puts the filled 5f levels of plutonium too high and the empty ones too low, so the real gap may be much wider than r²SCAN's, as it was by 1.5 to 2 eV in our tests of three dioxides.", "The ground state's two gaps alone don't show whether spin–orbit coupling has inverted the bands.", "With spin–orbit coupling a gap in r²SCAN is usually too narrow, unless the bands are inverted, so it needn't be nearer the real one than the gap without.", "r²SCAN can choose the wrong magnetic order, or give one to a crystal that really has none."], "caution": "Some of these results are doubtful; see the notes after them.", "structure": {"cell": {"a": 4.385, "c": 14.842}, "sites": [["Cs", "4e", 0, 0, 0.3473], ["Pu", "2a", 0, 0, 0], ["O", "4c", 0, 0.5, 0], ["O", "4e", 0, 0, 0.1263]], "relaxed_in": "r²SCAN", "starting_structure": "a calculated one from the Materials Project"}, "values": {"refractive_index_at_long_wavelengths": 1.96, "electronic_permittivity": 3.83, "refractive_index_at_589_nm": 2.02, "refractive_index_at_589_nm_by_polarisation": {"across c": 2.03, "along c": 1.99}, "birefringence_at_long_wavelengths": 0.001, "birefringence_at_589_nm": 0.038, "abbe_number": null, "onset_of_direct_absorption_at_1_per_μm_eV": 3.6, "onset_above_band_gap_eV": 1.07, "onset_of_direct_absorption_at_10_per_μm_eV": 3.64, "direct_absorption_at_589_nm_per_μm": 0, "efficiency_of_an_ideal_solar_cell_0.5_μm_thick_by_direct_absorption_percent": 0.7}, "ground_state": {"method": "r²SCAN", "program": "dft", "energy_above_hull_meV_per_atom": 0, "magnetic_order": "antiferromagnetic"}, "notes_on_the_results": {"notes": ["Spin–orbit coupling takes much of r²SCAN's gap, so this spectrum, which lacks it, may be far from the real one.", "Every transition is moved up by 1.98 eV, which makes the least direct gap 2.71 eV, as in HSE06. The band gap in HSE06 is 2.53 eV, and without phonons nothing is absorbed between the two.", "The transition across r²SCAN's least direct gap is forbidden or nearly so: its Kane energy 2|p|²/m is under 0.01 eV. No transition at that point up to 3.0 eV higher has a mean Kane energy of 1 eV.", "Direct absorption that is under 1 per μm, but can still matter in a thick piece, begins at the least direct gap of 2.71 eV.", "The polarisations' onsets lie close together: their spread, from where one reaches 1 per μm to where all do, is 0.05 eV.", "Up to 10 eV, the mean ε₂, smoothed by 0.1 eV, has 6 peaks, of which the lowest in energy and the most prominent are 2.0 at 4.4 eV, 2.9 at 6.5 eV, 2.9 at 7.4 eV and 3.9 at 9.5 eV.", "The mean index rises by 0.0539 from 656 to 486 nm, for an Abbe number of 18.9, which doesn't count, since the crystal absorbs at or near those wavelengths.", "Sunlight (AM1.5G) offers 5.9 mA/cm² above the band gap of 2.53 eV, of which a film 500 nm thick on a mirror, with no reflection at its front, absorbs 0.4 by direct transitions. With only the radiative loss of a perfect absorber with that gap, a film's efficiency would be 0.7%. That is as uncertain as the absorption near the edge.", "The shift exceeds the gap that it corrects, so the strength of the absorption near the edge is uncertain. Where that absorption is strong, the index is uncertain too, even at long wavelengths. In a magnet one shift for all transitions is crude, and those within an ion's own shell, which colour many such crystals, are missing. With Pu, spin–orbit coupling could lower the edge by anything from almost nothing to about 1.2 eV, and no value from this spectrum is corrected for that. If p, d or f levels of Pu form a band edge, spin–orbit coupling mixes them, which can brighten a weak or forbidden transition, though not one that parity forbids. r²SCAN misplaces the f levels of Pu, so the transitions from or to them are unreliable.", "The remaining notes are on the crystal's structure and ground state.", "The ground state's moments on plutonium are the spins alone, without the orbital moments that spin–orbit coupling brings. The real moments on plutonium, and their order, may be quite different, or they may vanish."]}, "run_times": {"this_property": ["HSE06 single point with band energies, 2 runs (14 atoms, 36 k-points, bands at 4 k-points, spin-polarised): 4.3 to 5.3 min each on 16 vCPUs (Intel Xeon).", "PBEsol+U single point, 2 runs (14 atoms, 15 k-points, spin-polarised): 10 to 14 s each on 4 vCPUs (Intel Xeon).", "PBEsol+U search for the lowest filling of the orbitals (14 atoms, 15 k-points, spin-polarised, light settings): 83 s on 4 vCPUs (Intel Xeon).", "r²SCAN single point with independent-particle optics, 2 runs (14 atoms, 400 k-points, spin-polarised): 72 s (1 k-point for the optics, 45 empty bands) and 27 min (79 empty bands, k·p interpolation between the k-points) on 16 vCPUs (Intel Xeon).", "Together these used 10 vCPU-hours."]}}